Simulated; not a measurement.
{"film": "amorphous In₂O₃ (in cells of 150 atoms)", "defect": "a proton", "series": "Protons in whole cells of amorphous oxides, from film to film", "method": "Plane-wave PAW DFT in our DFT code, at the one k-point (¼, ¼, ¼) and at the film's own fixed lattice. r²SCAN found the structures, with the middle of a smooth cutoff at 330 eV in the searches and then at 540 eV. HSE06, DD-PBE0 and HISS are single points at those structures, at 510 eV. DD-PBE0 has 1/ε∞ = 0.238 of exact exchange, by the film's calculated ε∞, and HISS is a double range-separated hybrid. An even number of electrons was relaxed without spin, and then tested for a lower magnetic state in r²SCAN, but not in the hybrids. \"HSE06, relaxed\" has each structure converged again in HSE06. The search alone was at the k-point (½, ½, ½). A site is named by the metals about its O in the perfect film. The proton was relaxed from three starts on every O, and from more on the lower ones, with no anneal of the film. The hydride was relaxed in holes throughout the cell, and again about the lowest. A minimum or a hop wasn't kept if its atoms that move over 0.5 Å are 20 or more, and form a chain across the cell, and so join their own images. A glass can relax for good when it's disturbed. So at low or limiting minima the defect was undone and the film relaxed, and any gain of over 0.05 eV was added back there, and at each minimum that is nearer to that film than to the first. That test can miss a gain, so a low site may still owe some of its depth to one. It can also find a gain that a form hadn't taken, which puts that form too high. At −1, H was also searched throughout the cell as a hydroxyl beside two electrons that metals trap, mostly by drawing two metals together as the O between them made way, or by making room for a lone pair on any Sn, Sb or Ge. That search was at (¼, ¼, ¼), and passed over any form whose undoing left the glass itself lower. Each such form has its own correction for images. It had no hops, so how fast it arises is unknown. Hops between those minima were then tried in rounds, the likeliest to carry the flow first, by nudged elastic bands or from guessed saddles, and each saddle was converged and relaxed down both sides. It gets the lesser of their gains, and lies no lower than either. A converged elastic band also joins its own ends, at its top, and a low one that failed to was run longer, with twice the images. A band can step over a narrow saddle or a gain, or pass through a minimum or a hop that spans the cell, and so may join its ends too low. The search paired only minima whose O lie within 3.5 Å in the perfect film, and tried at most two hops between two O. But the film can shift two O together, so a last stage also allowed pairs whose O lie further apart, and any hop that was guessed to be low. It tried those that were likely to lower the way across, in up to six rounds. The long-range barrier is the top of the lowest way that was found from a site to its own periodic image, over the cell's lowest site, without the zero-point energy. The diffusivity D is that of one defect in equilibrium on the whole periodic network, as the mean of three axes. The search aims at the lowest way in any direction, so D is often that of one channel, which repeats from cell to cell. Rates are from harmonic transition-state theory with quantum modes and no thermal expansion, times Skodje and Truhlar's tunnelling factor for a parabolic barrier. A prefactor is one saddle's rate divided by exp(−barrier/kT), so it includes the zero-point energy, which the barrier leaves out. Every method's rate has r²SCAN's prefactor, in which any other mode within 15 cm⁻¹ of zero counts as 15. The modes are the whole cell's, at the search's settings. A site's share of the time includes its vibrations' free energy, and a rate from the lowest site counts only for that site's share. Only the sites and saddles that matter most were converged at 540 eV, and have their own hybrids and modes. The rest keep the search's energies, moved as those moved on average, though a hybrid can reorder them by a few tenths of an eV. A linear fit of ours, of the hybrids' energies to interatomic distances, then picked any further minima of charge +1 that a hybrid might put under the lowest, and up to three of those were converged too. One was passed over if it lay in another relaxed film, or if its own or a neighbour's undoing showed a gain in r²SCAN, or by that fit one of over half its depth in a hybrid. No value is the fit's. It also picked saddles to converge, where their assumed heights made a hybrid's way across seem too low or too high. A step's free energy is never taken as lower than that of either end. Where unconverged minima more than halved D in that way, the weightiest were converged too. A missed hop would make D too low, and a missed deeper site too high. A real film also has rarer and deeper sites than one cell, and other defects that trap, so fewer defects should move more slowly there. A formation energy has the Fermi level at the same method's conduction edge, with the atoms at rest, counts O from ½O₂ and H from ½H₂, and has Kumagai and Oba's correction for a charge's images, as the mean over the cell's converged structures at that charge. The level is the Fermi level at which the lowest forms that were found at the two charges tie, wherever they lie in the cell. It's counted from that edge, so one in the gap is negative. D at the edge is for the Fermi level at the conduction edge, if the proton freely becomes the cell's lowest hydride or, where that was searched, its lowest hydroxyl beside two trapped electrons, which are assumed not to move. It counts H's own three modes in each. A hydride can in fact hop, which may raise it by several decades where the (+1/−1) level is in the gap, while a lower form at −1 would lower it. A metal counts as bonded to O and to H within 2.65 and 2.45 Å for In. A bond to O is broken or made if it passes that by 0.15 Å on both sides.", "film's_making": "The film is modelled by 6 cubic and periodic cells of 150 atoms, with no surface and no hydrogen of their own. They're fully oxidised (In at +3), so no cation dopes them, and they have no carriers. A learned potential cooled each from a melt, at 30 K/ps from 1,900 to 700 K, at no pressure. 6 more of this film's cells were dropped for beginning to crystallise. r²SCAN relaxed the cells to zero pressure, though a cube keeps a shear stress, mostly of 1 to 2 GPa, and aged them: it put a vacancy (neutral, and +2) or a proton at each O, or a hydride beside each metal atom, relaxed, undid that and relaxed again, and kept forms that were over 0.04 eV lower with no O–O or metal–metal bond. A wider search can still find lower ones. A sputtered or ALD film isn't made so, and its structure may differ.", "known_errors": "The following tests are of the same methods in amorphous In–Ga–Zn oxides, and not in this film. In six cells of different compositions, r²SCAN's search went on with more starts at every O and about 70% more hops, but within its limits on which minima it pairs. That moved the barrier by at most 0.04 eV (3%), and D at 300 °C by at most 0.4 of a decade. An anneal by a learned potential, of 32 ps at up to 900 K, then led to a deeper site in two, by 0.12 and 0.18 eV (9 and 15% of the barrier, and about a decade in D), or in all six, by up to 0.5, if changes that span the cell count. In 14 cells the lowest site and the two weightiest saddles were converged again in a cell eight times as large, in r²SCAN at the lower cutoff and with no new search. The heights of 27 saddles moved by 0.12 eV (root mean square; 9% of the mean barrier), and by up to 0.3, while 1 didn't converge. None of those cells was of lowered density. Some of a site's depth in a hybrid may be a gain of the film's that r²SCAN lacks. The remaining tests were of single hops in such films. At the full cutoff and with opposite finite differences, 12 hops' r²SCAN prefactors moved by 0.08 of a decade (root mean square; 20%), but the harmonic approximation itself wasn't tested. At the same structures, 31 r²SCAN barriers differed in VASP by 0.05 eV (root mean square; 6%). Against the RPA at the same structures, 36 barriers of defects with H were on average 12% lower in r²SCAN, and 7 to 8% in HSE06 and DD-PBE0, while HISS's scattered by 12%. For 24 of bare vacancies, the root mean square difference was 5% in HSE06 and DD-PBE0, 10% in r²SCAN and 14% in HISS.", "lab_check": "Nothing that this method gives for defects in this film has been checked against measurements. Against six measured amorphous oxides with Sn or Mg, HSE06's gaps were on average 31% too narrow, and HISS's and DD-PBE0's 12 and 15% off (root mean squares). What follows is of the same method in oxides of In, Ga and Zn alone. For H⁺ in crystalline In₂O₃, HSE06's diffusivity at 450 °C was 6 times the measured one, within our bar of 30 times, but its activation energy was 44% (0.21 eV) too high, which misses our bar of 25%. In amorphous InGaZnO₄, HSE06's diffusivity (a geometric mean of eight cells) was off from four measured ones by a factor of 12 (from the logarithms' root mean square), within the bar of 30, being about 12 times too low at 100 °C and 19 times too high at 400. Its activation energy was 54% (0.44 eV) over the slope through those four, which misses the bar of 25%, and the other methods' were 46 to 68% over. The search was widened after the first comparison, in which HSE06 had a factor of 14 and 61%. The four are from one study, by way of a later paper's figure, of films rich in H whose ratio we took to be 1:1:1, and don't lie on one line: deuterium's slope up to 200 °C is 0.89 eV, and H's from 300 °C is 1.29. In crystalline ZnO, where we set no bar as measured slopes disagree, HSE06's diffusivity at 300 °C was about 85 times two measured ones, which traps may lower. Models of films' anneals and transistors' drift that were built on like calculations have missed their tests against measurements.", "cell": {"name": "cell 1", "atoms": "In60 O90", "side_Å": 12.49, "film's_density_g/cm³": 7.01, "defects_per_cm³": "5e+20"}, "search": "408 relaxations and 369 tried hops (9 of them in the last stage) gave 341 minima and 265 saddles that were kept. Of those, 8 sites and 10 tops were converged at 540 eV and kept, which in r²SCAN at 300 °C have 93% of the defect's time and 55% of the resistance. The main ones are given.", "lowest_sites": [{"site": "O 74 (In3)", "hydrogen": [{"nearest_O_Å": 1.007, "next_O_Å": 1.62, "between_those_O_Å": 2.61, "nearest_O's_metals": "In at 2.09 Å (5 O), In at 2.14 Å (6 O)", "Bader_charge_e": 0.6}], "film's_change": {"furthest_move": "O by 0.59 Å", "move_over_0.5_Å": "1 O", "bonds_broken": "4 In–O", "bonds_made": "1 In–O"}, "over_the_lowest_eV": {"r²SCAN": 0.0, "HSE06": 0.0, "DD-PBE0": 0.0, "HISS": 0.0, "HSE06, relaxed": 0.0}, "share_of_the_defect's_time_in_r²SCAN": {"100 °C": "21%", "400 °C": "10%"}}, {"site": "O 74 (In3)", "hydrogen": [{"nearest_O_Å": 1.008, "next_O_Å": 1.6, "between_those_O_Å": 2.59, "nearest_O's_metals": "In at 2.10 Å (5 O), In at 2.16 Å (6 O)", "Bader_charge_e": 0.6}], "film's_change": {"furthest_move": "O by 0.39 Å", "bonds_broken": "1 In–O"}, "over_the_lowest_eV": {"r²SCAN": 0.01, "HSE06": 0.07, "DD-PBE0": 0.06, "HISS": 0.12, "HSE06, relaxed": 0.05}, "share_of_the_defect's_time_in_r²SCAN": {"100 °C": "45%", "400 °C": "22%"}}, {"site": "O 115 (In3)", "hydrogen": [{"nearest_O_Å": 0.987, "next_O_Å": 1.82, "between_those_O_Å": 2.71, "nearest_O's_metals": "In at 2.16 Å (5 O), In at 2.24 Å (5 O), In at 2.34 Å (5 O)", "Bader_charge_e": 0.61}], "film's_change": {"furthest_move": "In by 0.21 Å"}, "over_the_lowest_eV": {"r²SCAN": 0.11, "HSE06": 0.2, "DD-PBE0": 0.19, "HISS": 0.28, "HSE06, relaxed": 0.18}, "share_of_the_defect's_time_in_r²SCAN": {"100 °C": "22%", "400 °C": "45%"}}], "lowest_way_across_in_r²SCAN": {"steps": 22, "sites": "O 117 (In4), O 91 (In3), O 109 (In4), O 86 (In3), O 69 (In4), O 97 (In4), O 76 (In4), O 131 (In4), O 84 (In3), O 81 (In4), O 99 (In4), O 147 (In3), O 93 (In3), O 117 (In4)"}, "limiting_steps": [{"step": "the proton turns on its O", "top": "a saddle", "sites": ["In4"], "H_moves_Å": 2.09, "film's_change": {"furthest_move": "O by 1.06 Å", "move_over_0.5_Å": "3 O", "bonds_broken": "2 In–O", "bonds_made": "3 In–O"}, "hydrogen": [{"nearest_O_Å": 0.985, "next_O_Å": 2.11, "between_those_O_Å": 2.92, "nearest_O's_metals": "In at 2.19 Å (5 O), In at 2.39 Å (6 O), In at 2.39 Å (6 O), In at 2.61 Å (6 O)", "Bader_charge_e": 0.59}], "atoms_within_3.5_Å_of_the_moving_H_xyz": "H 0.00 0.00 0.00; O 0.39 0.18 0.88; O -0.02 -1.54 -1.45; O -1.40 1.33 -0.93; In -1.28 1.57 1.14; In 1.59 -1.71 0.03; O 2.68 -0.16 -0.90; In 2.04 1.90 0.67; In -1.20 0.15 -2.69; O -1.73 -2.23 0.93; O 0.15 3.06 0.67; In -3.08 -1.00 0.11; In -0.14 3.02 -1.50; O 0.44 1.35 -3.14; In 0.90 -0.73 3.28; O -3.13 0.58 1.44", "imaginary_wavenumber_cm⁻¹": 46, "over_the_lowest_site_eV": {"r²SCAN": 1.26, "HSE06": 1.29, "DD-PBE0": 1.29, "HISS": 1.33, "HSE06, relaxed": 1.28}, "prefactor_from_r²SCAN's_lowest_site_THz": {"100 °C": 91.0, "200 °C": 94.0, "300 °C": 97.0, "400 °C": 100.0}, "share_of_the_network's_resistance_in_r²SCAN": {"100 °C": "31%", "400 °C": "15%"}, "sets_the_barrier_in": ["HSE06", "DD-PBE0", "HISS", "HSE06, relaxed"]}, {"step": "the proton moves to another O", "top": "a saddle", "sites": ["In3", "In3"], "H_moves_Å": 2.79, "film's_change": {"furthest_move": "In by 0.88 Å", "move_over_0.5_Å": "2 In and 2 O", "bonds_broken": "3 In–O", "bonds_made": "2 In–O"}, "hydrogen": [{"nearest_O_Å": 1.184, "next_O_Å": 1.28, "between_those_O_Å": 2.44, "nearest_O's_metals": "In at 2.09 Å (6 O), In at 2.22 Å (6 O), In at 2.27 Å (5 O)", "Bader_charge_e": 0.58}], "atoms_within_3.5_Å_of_the_moving_H_xyz": "H 0.00 0.00 0.00; O -0.10 0.88 -0.79; O 0.36 -0.99 0.72; In 1.95 0.04 -0.86; In -1.80 -0.03 -1.60; In -1.28 -0.52 2.00; O 1.92 1.44 0.70; O -2.47 0.63 0.61; O -0.97 -2.07 -1.65; In 0.28 2.83 0.32; In -0.03 -3.02 0.18; O -0.03 0.96 2.90; O 1.59 -1.12 -2.48; O -2.13 -2.38 0.88", "imaginary_wavenumber_cm⁻¹": 877, "over_the_lowest_site_eV": {"r²SCAN": 1.3, "HSE06": 1.33, "DD-PBE0": 1.33, "HISS": 1.44}, "prefactor_from_r²SCAN's_lowest_site_THz": {"100 °C": 670.0, "200 °C": 290.0, "300 °C": 180.0, "400 °C": 130.0}, "share_of_the_network's_resistance_in_r²SCAN": {"100 °C": "18%", "400 °C": "12%"}, "notes": ["Converging it again in HSE06 moved an atom by 0.7 Å, to another structure, so that has no value."]}, {"step": "the proton turns on its O", "top": "a saddle", "sites": ["In4"], "H_moves_Å": 2.04, "film's_change": {"furthest_move": "O by 0.24 Å"}, "hydrogen": [{"nearest_O_Å": 0.963, "next_O_Å": 2.2, "between_those_O_Å": 2.64, "nearest_O's_metals": "In at 2.16 Å (6 O), In at 2.18 Å (6 O), In at 2.45 Å (5 O)", "Bader_charge_e": 0.54}], "atoms_within_3.5_Å_of_the_moving_H_xyz": "H 0.00 0.00 0.00; O 0.88 -0.31 0.22; O -1.21 -0.22 1.82; In -2.18 -0.65 -0.17; O -1.23 0.04 -1.95; In 1.62 1.72 0.33; In 0.99 -2.29 -0.68; O -0.36 2.46 1.00; In 0.42 -1.33 2.40; O -1.22 -2.57 -0.34; O 1.06 -1.38 -2.58; O 1.23 2.50 -1.76; O 1.85 1.25 2.55; O 3.15 0.89 -0.93; O 1.55 -2.75 1.34", "imaginary_wavenumber_cm⁻¹": 422, "over_the_lowest_site_eV": {"r²SCAN": 1.23, "HSE06": 1.22, "DD-PBE0": 1.23, "HISS": 1.25, "HSE06, relaxed": 1.2}, "prefactor_from_r²SCAN's_lowest_site_THz": {"100 °C": 77.0, "200 °C": 82.0, "300 °C": 87.0, "400 °C": 93.0}, "share_of_the_network's_resistance_in_r²SCAN": {"100 °C": "15%", "400 °C": "7%"}}, {"step": "the proton turns on its O", "top": "a saddle", "sites": ["In4"], "H_moves_Å": 2.77, "film's_change": {"furthest_move": "O by 1.09 Å", "move_over_0.5_Å": "1 O", "bonds_broken": "1 In–O", "bonds_made": "1 In–O"}, "hydrogen": [{"nearest_O_Å": 0.974, "next_O_Å": 2.23, "between_those_O_Å": 2.78, "nearest_O's_metals": "In at 2.09 Å (6 O), In at 2.12 Å (6 O)", "Bader_charge_e": 0.58}], "atoms_within_3.5_Å_of_the_moving_H_xyz": "H 0.00 0.00 0.00; O 0.91 0.18 -0.29; O -0.18 -0.63 2.13; O -1.24 1.81 -0.49; In 0.66 2.12 0.52; In 1.06 -1.80 -0.95; O -1.09 -2.00 -0.49; In -1.82 -1.76 1.61; O -3.09 -0.40 0.51; O -0.88 2.22 2.09; In -2.66 -1.08 -1.52; O 1.10 -0.66 -3.03; In -2.69 1.74 1.11; O 1.56 -2.94 0.75", "imaginary_wavenumber_cm⁻¹": 398, "over_the_lowest_site_eV": {"r²SCAN": 1.28, "HSE06": 1.19, "DD-PBE0": 1.21, "HISS": 1.12, "HSE06, relaxed": 1.19}, "prefactor_from_r²SCAN's_lowest_site_THz": {"100 °C": 13.0, "200 °C": 15.0, "300 °C": 16.0, "400 °C": 18.0}, "share_of_the_network's_resistance_in_r²SCAN": {"100 °C": "1%", "400 °C": "1%"}, "sets_the_barrier_in": ["r²SCAN"]}], "long-range_barrier_eV": {"r²SCAN": 1.28, "HSE06": 1.29, "DD-PBE0": 1.28, "HISS": 1.33, "HSE06, relaxed": 1.28}, "its_range_across_methods": {"eV": 0.06, "percent_of_their_mean": 4}, "that_barrier_plus_the_lowest_site's_formation_energy_eV": {"r²SCAN": -0.49, "HSE06": -0.47, "DD-PBE0": -0.21, "HISS": -0.15, "HSE06, relaxed": -0.41}, "level_(+1/−1)_between_the_lowest_forms,_with_H⁻_alone_at_−1,_from_the_conduction_edge_eV": {"r²SCAN": 1.6, "HSE06": 1.51, "DD-PBE0": 1.25, "HISS": 1.11, "HSE06, relaxed": 1.47}, "that_level_with_the_lower_of_H⁻_and_a_hydroxyl_beside_two_trapped_electrons_eV": {"r²SCAN": 1.04, "HSE06": 0.9, "DD-PBE0": 0.65, "HISS": 0.52, "HSE06, relaxed": 0.75}, "methods_agree_on_that_one's_sign": true, "note_on_it": "In r²SCAN it rests on a shallow trap, whose electrons the band may take in a larger cell.", "diffusivity": {"100 °C": {"log10_of_D_in_cm²/s": {"r²SCAN": -17.7, "HSE06": -17.6, "DD-PBE0": -17.7, "HISS": -18.1, "HSE06, relaxed": -17.5}, "range_in_decades": 0.7, "log10_of_D_at_the_edge": "the same", "proton's_over_deuteron's_in_r²SCAN": 1.7}, "200 °C": {"log10_of_D_in_cm²/s": {"r²SCAN": -14.3, "HSE06": -14.2, "DD-PBE0": -14.2, "HISS": -14.5, "HSE06, relaxed": -14.1}, "range_in_decades": 0.4, "log10_of_D_at_the_edge": "the same", "proton's_over_deuteron's_in_r²SCAN": 1.5}, "300 °C": {"log10_of_D_in_cm²/s": {"r²SCAN": -12.1, "HSE06": -11.9, "DD-PBE0": -12.0, "HISS": -12.1, "HSE06, relaxed": -11.8}, "range_in_decades": 0.3, "log10_of_D_at_the_edge": "the same", "proton's_over_deuteron's_in_r²SCAN": 1.4}, "400 °C": {"log10_of_D_in_cm²/s": {"r²SCAN": -10.5, "HSE06": -10.4, "DD-PBE0": -10.4, "HISS": -10.5, "HSE06, relaxed": -10.3}, "range_in_decades": 0.3, "log10_of_D_at_the_edge": "the same", "proton's_over_deuteron's_in_r²SCAN": 1.3}}, "Arrhenius_fit_of_D": {"activation_energy_eV": {"r²SCAN": 1.19, "HSE06": 1.21, "DD-PBE0": 1.21, "HISS": 1.27, "HSE06, relaxed": 1.2}, "log10_of_D0_in_cm²/s": {"r²SCAN": -1.6, "HSE06": -1.3, "DD-PBE0": -1.3, "HISS": -1.0, "HSE06, relaxed": -1.3}}, "notes": ["The defect was undone at 56 minima of charge +1, and the film gained under 0.05 eV at each.", "At 2 of these sites and saddles the modes failed, or didn't suit a minimum or a saddle, so the others' stand in.", "At 1 of the converged sites and tops the run in relaxed HSE06 failed or moved away, so the HSE06 single point stands in, plus the others' mean change on relaxing."], "run_times": ["rough r²SCAN relaxations of a search, in our DFT code, 62 runs (150 atoms): 31 to 313 s each on 4 vCPUs (AMD EPYC, Intel Xeon).", "rough r²SCAN searches for saddles, from guesses or nudged elastic bands, with their descents, in our DFT code, 368 runs (151 atoms): 57 to 2,028 s each on 4 vCPUs (AMD EPYC, Intel Xeon).", "rough r²SCAN nudged elastic bands with twice the images, and their saddles and descents, in our DFT code (151 atoms): 930 s on 8 vCPUs (AMD EPYC).", "r²SCAN relaxation and single point, in our DFT code, 8 runs (151 atoms): 142 to 614 s each on 8 vCPUs (AMD EPYC, Intel Xeon).", "single points in HSE06, DD-PBE0, HISS, with the search for lower states, in our DFT code, 18 runs (151 atoms): 33 to 53 s each on one H100.", "HSE06 relaxation and single point, in our DFT code, 8 runs (151 atoms): 19 to 24 s each on one H100.", "the whole cell's rough r²SCAN force constants, by finite differences, in our DFT code, 18 runs (151 atoms): 104 to 172 s each on one H100.", "r²SCAN saddle search and single point, in our DFT code, 10 runs (151 atoms): 194 to 580 s each on 8 vCPUs (AMD EPYC, Intel Xeon).", "HSE06 saddle search and single point, in our DFT code, 10 runs (151 atoms): 27 to 62 s each on one H100.", "the molecule H₂ in each method, in our DFT code (2 atoms): 105 s on 8 vCPUs (AMD EPYC)."]}